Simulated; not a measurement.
{"material": "amorphous Ta₇₆Ga₁₃Nb₁₁ oxide", "family": "optical oxide films and glasses", "design": {"base": "Ta", "second": "Ga", "second_percent": 13, "third": "Nb", "third_percent": 11, "fourth": null, "fourth_percent": 0}, "nominal_atomic_percent": {"Ga": 3.86, "Nb": 3.26, "O": 70.33, "Ta": 22.55}, "method": "One cell of this glass, which learned potentials quenched from the melt and DFT then relaxed. One cell's values scatter about the glass's. Springs kept the hot anions from pairing. So fast a quench leaves more disorder than a real glass has, and the composition may really crystallise or unmix. VASP then calculated the cells in r²SCAN+rVV10 at one k-point, without spin. A cell counts as relaxed if no force is over 0.15 eV/Å. A learned potential proposes how the ions follow a strain or a field, and directions in which it slides are pinned. That can leave one cell's modulus a fifth too high. The moduli are Voigt's averages, an upper bound. Neighbours are counted within 1.32 times the cation's usual distance to its three nearest anions, and their means are over the cations. The mean bond length averages each kind of bond's median. The formation energy is from the elements' crystals and molecules, whose runs had their own cutoff and k-meshes, with no correction. The electrons' responses are plain r²SCAN's. The spectrum is of independent electrons on a finer mesh, with the empty bands raised by HSE06's shift. Tauc's line is fitted where α is 30,000 to 200,000 per cm, and no gap is given where it ends well below the cells' lowest transitions. The index is at 633 nm, from ε∞ in a finite field, with that spectrum's dispersion.", "check_against_measurements": {"summary": "Against measurements on dense films and bulk glasses of oxides and oxynitrides, this method's mean error, and its root-mean-square error in a change, were: density 1% low and 5% (45 cases); Young's modulus 18% low and 21% (29 cases); index 1% high and 3% (34 cases); dielectric constant κ 3% low and 37% (76 cases); Tauc gap 13% low and 23% (31 cases, and 1 with no value). Over amorphous materials of all sorts, they were 1% high and 2% for 50 bond lengths, and 1% high and 13% for 53 coordination numbers. No formation energy or thermal conductivity was compared.", "properties": {"density": {"bar": "met", "least_change_taken_as_resolved": "12%"}, "Young's modulus": {"bar": "missed, with an error in a change of 21% (23% among films), against a bar of 11% and 64% for predicting no change", "least_change_taken_as_resolved": "26%"}, "refractive index": {"bar": "missed, with an error in a change of 4.1% among films, against a bar of 3.5% and 19% for predicting no change", "least_change_taken_as_resolved": "7%"}, "dielectric constant κ": {"bar": "missed, with an error in a change of 37% (45% among films), against a bar of 15% and 90% for predicting no change", "least_change_taken_as_resolved": "57%"}, "Tauc gap": {"bar": "missed, with an error in a change of 23%, against a bar of 9% and 39% for predicting no change", "least_change_taken_as_resolved": "26%"}, "mean bond length": {"bar": "missed, with an error in a change of 2.7% among films, against a bar of 2% and 22% for predicting no change", "least_change_taken_as_resolved": "4%"}, "mean coordination number": {"bar": "missed, with an error in a change of 13% (15% among films), against a bar of 10% and 69% for predicting no change", "least_change_taken_as_resolved": "17%"}}}, "atoms_in_the_cell": {"Ga": 4, "Nb": 3, "O": 71, "Ta": 23}, "density_g_per_cm3": 6.72, "youngs_modulus_gpa": 81.078, "mean_coordination": 5.567, "mean_bond_length_angstrom": 1.97, "formation_energy_ev_per_atom": -2.886, "static_dielectric_constant": 16.89, "refractive_index": 2.046, "tauc_gap_ev": 4.597, "bulk_modulus_gpa": 65.936, "shear_modulus_gpa": 31.303, "electronic_dielectric_constant": 4.015, "hse06_gap_between_levels_at_gamma_ev": 4.463, "failures": [], "structure_from_the_learned_potential": {"cubic_cell_side_angstrom": 11.374, "positions_angstrom": {"Ga": [[0.496, 2.343, 2.235], [0.188, 7.766, 1.048], [8.916, 5.601, 8.848], [5.27, 10.033, 0.68]], "Nb": [[7.296, 1.066, 2.506], [2.982, 4.261, 0.667], [6.619, 4.322, 1.371]], "O": [[3.071, 3.575, 4.863], [2.128, 8.982, 6.212], [6.923, 7.112, 3.915], [5.562, 3.26, 8.133], [9.877, 7.292, 4.668], [8.255, 3.923, 0.363], [2.067, 9.688, 3.317], [2.594, 0.897, 4.207], [2.75, 6.097, 6.109], [1.668, 11.206, 11.09], [3.776, 11.27, 6.271], [1.469, 0.822, 6.429], [7.698, 10.339, 9.456], [10.281, 10.634, 10.936], [6.797, 11.094, 0.936], [3.882, 8.79, 8.518], [4.414, 5.793, 8.303], [1.942, 5.495, 11.25], [7.183, 6.22, 1.367], [9.115, 9.707, 4.059], [6.039, 10.5, 7.45], [10.462, 1.167, 4.246], [3.769, 10.715, 1.451], [0.231, 10.508, 4.848], [8.805, 4.851, 3.707], [11.046, 3.524, 3.312], [4.831, 7.708, 6.31], [7.674, 6.664, 6.142], [8.803, 3.635, 8.988], [11.085, 9.385, 1.992], [6.608, 9.315, 4.964], [6.124, 0.216, 3.613], [11.293, 7.323, 10.702], [4.301, 9.844, 4.476], [9.055, 0.117, 1.99], [10.83, 4.531, 10.509], [10.561, 6.005, 8.316], [5.566, 8.761, 2.091], [6.371, 2.376, 1.581], [1.683, 7.234, 8.517], [8.547, 1.326, 10.836], [0.574, 0.42, 2.007], [3.188, 4.876, 2.441], [1.867, 4.67, 8.732], [10.532, 4.636, 5.437], [5.218, 1.687, 5.534], [5.899, 8.463, 10.869], [6.528, 7.865, 8.46], [5.614, 5.135, 5.82], [10.17, 2.285, 6.398], [1.905, 8.51, 0.871], [5.074, 4.631, 0.523], [8.389, 6.665, 10.219], [11.008, 1.806, 9.728], [3.102, 2.597, 7.456], [6.131, 4.522, 3.227], [10.038, 11.15, 7.421], [10.632, 2.206, 0.821], [8.486, 8.983, 0.602], [8.227, 2.229, 3.593], [4.958, 10.677, 10.312], [7.548, 0.193, 5.843], [10.781, 6.486, 2.075], [1.156, 5.895, 4.017], [7.761, 1.446, 8.096], [7.259, 5.216, 8.127], [7.858, 3.667, 5.848], [4.033, 6.91, 3.818], [3.607, 3.372, 10.333], [1.922, 2.816, 1.199], [8.547, 9.16, 6.828]], "Ta": [[0.589, 6.004, 9.575], [0.041, 0.703, 11.132], [5.92, 6.513, 7.322], [11.053, 0.637, 6.09], [9.678, 3.103, 4.718], [8.359, 10.899, 11.168], [5.296, 8.273, 3.818], [8.306, 8.321, 5.229], [10.394, 10.675, 3.13], [5.611, 11.101, 5.493], [7.079, 5.253, 4.666], [2.899, 5.402, 4.304], [2.023, 10.242, 1.451], [3.347, 1.883, 5.725], [7.314, 3.243, 7.686], [5.499, 9.47, 9.036], [9.654, 3.133, 10.699], [8.105, 11.02, 7.538], [3.581, 3.998, 8.616], [2.327, 10.487, 4.964], [10.612, 5.803, 3.823], [7.453, 7.553, 0.111], [2.934, 7.642, 7.206]]}}, "structure_relaxed_by_dft": {"cubic_cell_side_angstrom": 11.31, "positions_angstrom": {"Ga": [[0.422, 2.297, 2.295], [0.185, 7.7, 1.01], [8.841, 5.541, 8.848], [5.285, 10.031, 0.681]], "Nb": [[7.227, 1.096, 2.47], [2.834, 4.116, 0.615], [6.438, 4.342, 1.36]], "O": [[3.082, 3.53, 4.893], [2.131, 8.902, 6.154], [6.946, 7.063, 3.89], [5.485, 3.243, 8.192], [9.871, 7.252, 4.669], [8.066, 3.949, 0.351], [2.08, 9.557, 3.28], [2.595, 0.88, 4.183], [2.737, 6.016, 6.049], [1.77, 11.102, 10.997], [3.786, 11.164, 6.24], [1.494, 0.836, 6.435], [7.752, 10.28, 9.417], [10.364, 10.914, 10.996], [6.821, 11.074, 0.919], [3.877, 8.742, 8.438], [4.321, 5.806, 8.243], [1.835, 5.411, 11.214], [7.054, 6.211, 1.385], [9.089, 9.66, 4.037], [6.051, 10.443, 7.402], [10.48, 1.223, 4.174], [3.774, 10.632, 1.49], [0.26, 10.472, 4.795], [8.754, 4.83, 3.704], [11.022, 3.601, 3.292], [4.822, 7.626, 6.176], [7.613, 6.608, 6.124], [8.717, 3.591, 8.923], [11.059, 9.322, 1.956], [6.595, 9.247, 4.934], [6.077, 0.241, 3.595], [11.193, 7.317, 10.59], [4.306, 9.763, 4.425], [9.008, 0.148, 1.982], [10.627, 4.59, 10.443], [10.442, 5.991, 8.196], [5.639, 8.731, 2.089], [6.247, 2.393, 1.572], [1.638, 7.185, 8.443], [8.413, 1.39, 10.706], [0.623, 0.4, 2.017], [2.936, 4.531, 2.439], [1.81, 4.636, 8.696], [10.503, 4.623, 5.428], [5.248, 1.684, 5.6], [5.884, 8.464, 10.812], [6.494, 7.833, 8.43], [5.598, 5.02, 5.849], [10.103, 2.253, 6.374], [1.932, 8.391, 0.835], [4.859, 4.666, 0.538], [8.284, 6.636, 10.19], [11.022, 1.978, 9.709], [3.062, 2.56, 7.452], [6.039, 4.496, 3.232], [10.047, 11.077, 7.412], [10.429, 2.23, 0.896], [8.539, 8.97, 0.593], [8.197, 2.252, 3.543], [4.937, 10.676, 10.243], [7.576, 0.161, 5.791], [10.665, 6.435, 2.026], [1.184, 5.954, 3.959], [7.706, 1.429, 8.037], [7.169, 5.178, 8.123], [7.841, 3.636, 5.819], [4.087, 6.73, 3.677], [3.524, 3.248, 10.271], [1.654, 2.559, 0.875], [8.533, 9.081, 6.813]], "Ta": [[0.502, 5.947, 9.483], [0.345, 0.994, 11.11], [5.889, 6.482, 7.288], [11.031, 0.628, 6.059], [9.635, 3.098, 4.708], [8.456, 10.883, 11.124], [5.295, 8.183, 3.798], [8.303, 8.265, 5.194], [10.363, 10.626, 3.079], [5.636, 11.023, 5.461], [7.05, 5.203, 4.664], [2.901, 5.33, 4.261], [2.025, 10.134, 1.408], [3.355, 1.837, 5.729], [7.224, 3.213, 7.648], [5.484, 9.447, 8.99], [9.493, 3.116, 10.699], [8.121, 10.94, 7.514], [3.54, 3.967, 8.577], [2.352, 10.387, 4.906], [10.594, 5.765, 3.787], [7.421, 7.561, 0.164], [2.92, 7.562, 7.174]]}}, "run_times": ["melt and quench on the learned potential PET-MAD-S 1.6 (with VASP's single points, to correct its pressure), 6 runs (101 to 102 atoms): 7,483 to 10,038 s each on 4 vCPUs (AMD EPYC).", "r²SCAN+rVV10 relaxation in VASP, 6 runs (101 to 102 atoms): 703 to 3,863 s each on 16 vCPUs (AMD EPYC, Intel Xeon).", "r²SCAN response to a field in VASP, 4 runs (101 atoms): 1,977 to 4,253 s each on 16 vCPUs (AMD EPYC, Intel Xeon).", "r²SCAN+rVV10 force constants in VASP, 4 runs (101 atoms): 885 to 1,668 s each on 16 vCPUs (AMD EPYC, Intel Xeon).", "r²SCAN+rVV10 elastic constants in VASP, 6 runs (101 to 102 atoms): 2,184 to 3,249 s each on 16 vCPUs (AMD EPYC, Intel Xeon).", "HSE06 levels in VASP, 4 runs (101 atoms): 422 to 456 s each on 16 vCPUs (AMD EPYC, Intel Xeon).", "r²SCAN optical spectrum in VASP, 4 runs (101 atoms): 630 to 1,025 s each on 16 vCPUs (AMD EPYC, Intel Xeon)."]}